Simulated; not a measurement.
{"material": "amorphous MgZrO₃ on Ge", "family": "amorphous insulators on silicon, germanium and other cubic channels", "design": {"channel": "Ge", "host": "Mg", "guest": "Zr", "share": 0.5, "nitrogen": 0}, "what": "one cell of amorphous MgZrO₃", "formula": "Mg22Zr22O66", "method": "Quenched from the melt with the learned potential PET-MAD, which also gave the vibrations, and relaxed with its cell in r²SCAN (our DFT code). The gap with vibrations is from one snapshot, so its difference from the gap at rest is noisy. A gap is at Γ. It passes over one filled level for every 20 anions, and up to as many empty ones that are spread over fewer than ten atoms. The optical permittivity is from r²SCAN in VASP.", "check_against_measurements": {"summary": "This method failed its check, against internal photoemission from one group on 12 channels and photoemission from seven groups on silicon. Between channels, a change in the insulator's conduction edge over the channel's valence edge was 0.68 eV off (root mean square), where 0.5 was allowed and predicting no change gives 0.70. A change of insulator was 0.69 eV off for electrons, against 0.64, and 0.87 for holes, against 0.92. Without silica, both were about twice as far off as predicting no change. Against internal photoemission, the conduction edges of insulators other than silica lay 0.5 eV too low on silicon, on average, and 0.5 eV too high on germanium. Barriers for holes were 0.7 eV too high on average, and Al₂O₃'s and HfO₂'s on silicon 0.9 to 2.3 eV too high. Nine of the alloy channels weren't compared, SiGe among them. The channel's gap, which the barrier for electrons subtracts, is unchecked, as are the density, the permittivity and the bonds.", "properties": {}}, "caveats": ["By our own rule, a cell is partly crystallised if its cations' strongest Bragg peak is over half a perfect crystal's. Glassy ones have 0.15 to 0.4 of it, and some lie between.", "The hybrid's gaps of these glasses can miss those of real films by about 2 eV either way. Silica's is 9.9 eV against a measured 8.9 (Afanas'ev and Stesmans, 2000)."], "quench_ps": 14.1, "partly_crystallised": false, "density_g_cm3": 4.466, "optical_permittivity_zz": 3.836, "gap_ev": {"r2scan": 4.491, "hse06": 5.569, "dielectric_dependent_pbe0": 6.431, "dielectric_dependent_pbe0_with_vibrations": 5.83}, "cations": {"Mg": {"anions_around": 5.091, "median_bond_angstrom": 2.037}, "Zr": {"anions_around": 6.318, "median_bond_angstrom": 2.111}}, "largest_force_left_ev_angstrom": 0.038, "structure_from_learned_potential": {"lattice_angstrom": [[11.045, 0.0, 0.0], [0.0, 11.045, 0.0], [0.0, 0.0, 11.045]], "sites_fractional": [["O", 0.3454, 0.9983, 0.6342], ["Zr", 0.2763, 0.9085, 0.7863], ["O", 0.9607, 0.1745, 0.4622], ["O", 0.8162, 0.4645, 0.9502], ["O", 0.1409, 0.2309, 0.6593], ["Zr", 0.9469, 0.5241, 0.0668], ["Zr", 0.6219, 0.4043, 0.347], ["Zr", 0.5401, 0.9642, 0.6492], ["Mg", 0.8372, 0.71, 0.8387], ["O", 0.9375, 0.3919, 0.6954], ["Mg", 0.0977, 0.1019, 0.5456], ["O", 0.5458, 0.6036, 0.3021], ["O", 0.3568, 0.3805, 0.0605], ["O", 0.4174, 0.8144, 0.07], ["O", 0.0943, 0.976, 0.6725], ["O", 0.0999, 0.746, 0.2291], ["Mg", 0.4154, 0.645, 0.4155], ["O", 0.8862, 0.6223, 0.2106], ["Zr", 0.5328, 0.3416, 0.6301], ["O", 0.8931, 0.1329, 0.7211], ["Mg", 0.9367, 0.0264, 0.3408], ["Mg", 0.3806, 0.2788, 0.3964], ["Mg", 0.2234, 0.3872, 0.1747], ["O", 0.9201, 0.9118, 0.1868], ["O", 0.6992, 0.4676, 0.1895], ["O", 0.5846, 0.3388, 0.9634], ["O", 0.2631, 0.5529, 0.4551], ["Mg", 0.3133, 0.1838, 0.7], ["O", 0.2447, 0.9674, 0.1561], ["O", 0.169, 0.2205, 0.0908], ["Zr", 0.5955, 0.0974, 0.3505], ["Mg", 0.1967, 0.3888, 0.5174], ["O", 0.2011, 0.2944, 0.3447], ["O", 0.4854, 0.1938, 0.7491], ["O", 0.9617, 0.6955, 0.9741], ["Zr", 0.5896, 0.1656, 0.8993], ["O", 0.7838, 0.1987, 0.946], ["Mg", 0.7427, 0.8961, 0.4682], ["O", 0.7009, 0.0666, 0.5357], ["O", 0.5617, 0.255, 0.458], ["Mg", 0.2911, 0.2036, 0.9635], ["O", 0.8026, 0.3381, 0.4133], ["O", 0.4418, 0.6795, 0.5878], ["O", 0.7464, 0.7902, 0.3219], ["Zr", 0.8207, 0.0149, 0.8484], ["Mg", 0.4744, 0.2647, 0.1445], ["Mg", 0.8425, 0.3173, 0.825], ["Mg", 0.7299, 0.3247, 0.0846], ["O", 0.0873, 0.4956, 0.9342], ["O", 0.5661, 0.9776, 0.2126], ["O", 0.4498, 0.3895, 0.2797], ["Zr", 0.8068, 0.2042, 0.5712], ["O", 0.4501, 0.1329, 0.0143], ["Mg", 0.9347, 0.7744, 0.3137], ["Zr", 0.2822, 0.7807, 0.1838], ["O", 0.9812, 0.0198, 0.9566], ["O", 0.5073, 0.5774, 0.0028], ["O", 0.6339, 0.2412, 0.2229], ["Zr", 0.6108, 0.6408, 0.6416], ["O", 0.0674, 0.4619, 0.2107], ["O", 0.455, 0.8719, 0.8045], ["O", 0.1718, 0.8172, 0.935], ["O", 0.2798, 0.5891, 0.2053], ["Zr", 0.21, 0.1151, 0.2584], ["Mg", 0.6485, 0.5093, 0.9079], ["O", 0.5819, 0.4832, 0.5192], ["O", 0.1445, 0.5056, 0.6605], ["O", 0.1839, 0.0269, 0.4131], ["O", 0.0163, 0.1467, 0.2406], ["O", 0.9256, 0.9011, 0.4712], ["Zr", 0.1196, 0.6636, 0.8527], ["O", 0.974, 0.6631, 0.7275], ["Mg", 0.4252, 0.9878, 0.1125], ["Zr", 0.005, 0.8281, 0.6212], ["O", 0.2399, 0.0767, 0.8477], ["O", 0.0196, 0.2571, 0.8922], ["Zr", 0.9883, 0.1809, 0.0544], ["O", 0.3553, 0.3137, 0.5692], ["O", 0.9022, 0.3244, 0.1403], ["O", 0.3944, 0.1455, 0.2729], ["Zr", 0.1128, 0.3742, 0.7814], ["Zr", 0.9662, 0.3165, 0.3267], ["O", 0.8753, 0.867, 0.7569], ["O", 0.6827, 0.76, 0.0744], ["Mg", 0.0298, 0.8555, 0.0547], ["O", 0.2868, 0.3268, 0.8321], ["Zr", 0.7321, 0.925, 0.1596], ["O", 0.5251, 0.4794, 0.7598], ["O", 0.6442, 0.8225, 0.6014], ["O", 0.3347, 0.7939, 0.3528], ["O", 0.656, 0.0389, 0.7722], ["O", 0.6657, 0.6699, 0.8214], ["Mg", 0.332, 0.9361, 0.4592], ["Mg", 0.283, 0.6207, 0.6355], ["Zr", 0.1299, 0.5917, 0.337], ["Mg", 0.4431, 0.5278, 0.1659], ["O", 0.502, 0.9826, 0.4639], ["Mg", 0.5372, 0.7559, 0.9494], ["O", 0.7824, 0.6034, 0.5771], ["Zr", 0.6997, 0.6518, 0.2144], ["O", 0.7057, 0.3004, 0.6936], ["O", 0.7631, 0.0355, 0.3155], ["O", 0.1846, 0.7645, 0.6915], ["Zr", 0.3974, 0.4666, 0.8999], ["Mg", 0.067, 0.1055, 0.7936], ["O", 0.0238, 0.6841, 0.4728], ["O", 0.0337, 0.4463, 0.4432], ["Zr", 0.9461, 0.5381, 0.5862], ["O", 0.704, 0.9915, 0.993], ["O", 0.2952, 0.5969, 0.832]]}, "structure_after_r2scan": {"lattice_angstrom": [[11.276, 0.011, -0.065], [0.011, 11.2, 0.055], [-0.065, 0.055, 10.593]], "sites_fractional": [["O", 0.3401, 0.9895, 0.6378], ["Zr", 0.2713, 0.9035, 0.7938], ["O", 0.9571, 0.1808, 0.4652], ["O", 0.8115, 0.4598, 0.9517], ["O", 0.1407, 0.228, 0.6592], ["Zr", 0.9367, 0.5264, 0.0727], ["Zr", 0.6296, 0.4084, 0.3543], ["Zr", 0.5278, 0.9547, 0.6586], ["Mg", 0.8333, 0.7019, 0.8275], ["O", 0.9322, 0.3922, 0.6928], ["Mg", 0.089, 0.098, 0.5474], ["O", 0.5479, 0.6084, 0.3115], ["O", 0.3542, 0.3825, 0.0711], ["O", 0.4212, 0.8228, 0.0712], ["O", 0.091, 0.9704, 0.68], ["O", 0.099, 0.7498, 0.2208], ["Mg", 0.4064, 0.6579, 0.4088], ["O", 0.8838, 0.6265, 0.221], ["Zr", 0.5343, 0.3318, 0.6386], ["O", 0.8917, 0.1315, 0.7138], ["Mg", 0.9089, 0.0374, 0.3462], ["Mg", 0.3681, 0.2773, 0.3845], ["Mg", 0.2008, 0.3772, 0.1489], ["O", 0.9132, 0.9055, 0.1775], ["O", 0.7052, 0.4765, 0.1946], ["O", 0.5868, 0.3316, 0.9765], ["O", 0.2633, 0.5579, 0.4582], ["Mg", 0.3106, 0.1777, 0.6973], ["O", 0.2485, 0.9738, 0.1491], ["O", 0.1593, 0.2164, 0.0816], ["Zr", 0.6182, 0.1011, 0.3447], ["Mg", 0.2023, 0.3935, 0.5195], ["O", 0.194, 0.2978, 0.3374], ["O", 0.4792, 0.1873, 0.7545], ["O", 0.9566, 0.6897, 0.9706], ["Zr", 0.5988, 0.1637, 0.8992], ["O", 0.7898, 0.1946, 0.9618], ["Mg", 0.7583, 0.8751, 0.4968], ["O", 0.7502, 0.0573, 0.4808], ["O", 0.6122, 0.2497, 0.4822], ["Mg", 0.2943, 0.1939, 0.9661], ["O", 0.8188, 0.3586, 0.4257], ["O", 0.4407, 0.6741, 0.5905], ["O", 0.7485, 0.8067, 0.3253], ["Zr", 0.82, 0.0074, 0.8273], ["Mg", 0.4784, 0.2709, 0.141], ["Mg", 0.8426, 0.3167, 0.8321], ["Mg", 0.7333, 0.326, 0.0945], ["O", 0.083, 0.4898, 0.9412], ["O", 0.5745, 0.9727, 0.222], ["O", 0.4602, 0.3913, 0.295], ["Zr", 0.7974, 0.2144, 0.5647], ["O", 0.4579, 0.1324, 0.0133], ["Mg", 0.939, 0.7802, 0.3122], ["Zr", 0.2795, 0.7891, 0.1705], ["O", 0.9725, 0.0132, 0.9476], ["O", 0.5019, 0.5736, 0.0077], ["O", 0.6309, 0.254, 0.2328], ["Zr", 0.6075, 0.6347, 0.6379], ["O", 0.0692, 0.4717, 0.2044], ["O", 0.4478, 0.8635, 0.8117], ["O", 0.1719, 0.8038, 0.9485], ["O", 0.2864, 0.6048, 0.2101], ["Zr", 0.2036, 0.1151, 0.2504], ["Mg", 0.6431, 0.5026, 0.9172], ["O", 0.5912, 0.4764, 0.5308], ["O", 0.1432, 0.5041, 0.6698], ["O", 0.1929, 0.0406, 0.4195], ["O", 0.0168, 0.1384, 0.2427], ["O", 0.9364, 0.8998, 0.465], ["Zr", 0.117, 0.653, 0.8557], ["O", 0.9746, 0.6588, 0.724], ["Mg", 0.4302, 0.9943, 0.1254], ["Zr", 0.0138, 0.8212, 0.6174], ["O", 0.2382, 0.0704, 0.8519], ["O", 0.0098, 0.252, 0.8941], ["Zr", 0.9637, 0.1699, 0.0578], ["O", 0.362, 0.3075, 0.5633], ["O", 0.9051, 0.3266, 0.1496], ["O", 0.3899, 0.1486, 0.2629], ["Zr", 0.1074, 0.3661, 0.785], ["Zr", 0.9771, 0.3174, 0.3324], ["O", 0.8644, 0.8587, 0.7354], ["O", 0.6806, 0.756, 0.0731], ["Mg", 0.0242, 0.8443, 0.0538], ["O", 0.2814, 0.3253, 0.8363], ["Zr", 0.7341, 0.9279, 0.1459], ["O", 0.5193, 0.472, 0.765], ["O", 0.6313, 0.8194, 0.6037], ["O", 0.3364, 0.8107, 0.3485], ["O", 0.6601, 0.048, 0.7412], ["O", 0.6645, 0.6585, 0.821], ["Mg", 0.3418, 0.9551, 0.4506], ["Mg", 0.2826, 0.6204, 0.6388], ["Zr", 0.133, 0.5969, 0.3315], ["Mg", 0.4385, 0.5274, 0.1766], ["O", 0.5074, 0.0127, 0.4765], ["Mg", 0.5335, 0.7498, 0.9533], ["O", 0.7835, 0.6185, 0.5675], ["Zr", 0.6997, 0.6607, 0.2275], ["O", 0.7008, 0.2895, 0.7187], ["O", 0.7751, 0.0805, 0.2389], ["O", 0.1838, 0.7604, 0.6944], ["Zr", 0.3923, 0.4654, 0.9021], ["Mg", 0.066, 0.1006, 0.8023], ["O", 0.027, 0.6837, 0.47], ["O", 0.0432, 0.4509, 0.4437], ["Zr", 0.9401, 0.5365, 0.5781], ["O", 0.6928, 0.9885, 0.9688], ["O", 0.2923, 0.5961, 0.8398]]}, "run_times": ["r²SCAN and HSE06 on the channel's crystal in our DFT code (8 atoms): 44 s on 16 vCPUs (Intel Xeon).", "melt, quench and vibrations of the glass with PET-MAD, 6 runs (110 atoms): 1,913 to 2,056 s each on 4 vCPUs (AMD EPYC).", "r²SCAN relaxation of the glass in our DFT code, 6 runs (110 atoms): 125 to 583 s each on 16 vCPUs (AMD EPYC).", "levels of the glass in our DFT code, once with HSE06 and twice with dielectric-dependent PBE0, 6 runs (110 atoms): 225 to 669 s each on 16 vCPUs (AMD EPYC).", "melt and quench of the insulator on the channel with PET-MAD, 10 runs (239 atoms): 632 to 1,253 s each on 16 vCPUs (AMD EPYC, Intel Xeon).", "r²SCAN relaxation of the stack in our DFT code, 10 runs (239 atoms): 244 to 863 s each on 16 vCPUs (AMD EPYC, Intel Xeon)."]}